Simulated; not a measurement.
{"formula": "WMoCr", "space_group": "Amm2", "property": "relaxed structure and formation energy", "method": {"name": "r²SCAN", "program": "dft", "known_error": "On magnetic metals in our tests, it missed measured formation enthalpies by 0.08 eV per atom and volumes by 2% on average. Its competing phases and elements may have used any of our builds. Put on one zero, their energies agreed within 0.13 meV per atom in nine of ten, but about one magnetic run in fifty ended in another state."}, "notes": ["A learned potential took the relaxation's first steps, and DFT finished it. No distortion of lower symmetry was looked for, except any that an order of spins or orbitals brings, so the crystal may be unstable against one.", "The values with spin–orbit coupling rest on a further run, with no atom moved and the spins started along c. All the others leave it out.", "The hull is built from a list of measured and predicted phases of these elements, in the same method. Most of those were relaxed by a learned potential and then loosely by DFT, which in a few left the potential's cell as it was.", "In our tests the cohesive energies of 22 transition metals missed by 0.4 eV per atom on average, and a compound carries its elements' errors in proportion.", "The states at the Fermi level are averaged over about 0.1 eV.", "A label such as W1 counts that element's sites, in the structure's order.", "The formation energy is relative to bcc W, bcc Mo and antiferromagnetic bcc Cr.", "Our list of phases has no other structure of this formula, so none was compared.", "r²SCAN puts the magnetic metals Cr, Fe and Co too low in energy beside many of their compounds, so one that has been made can seem unstable, most of all where that element is among its competing phases. In our tests, the formation energies of CoSb, Co₂P, Zr₂Co, HfCo₂, FeGe, FeSi and Cr₃Si lay about 0.1 to 0.2 eV per atom above measured ones, but those of Pt's alloys with Cr or Fe (CrPt₃, FePt, FePt₃ and Fe₃Pt) lay about as far below."], "caution": "Some of these results are doubtful; see the notes after them.", "structure": {"cell": {"a": 4.354, "b": 3.071, "c": 12.963}, "sites": [["W", "2a", 0, 0, 0], ["W", "2b", 0.5, 0, 0.1692], ["Mo", "2a", 0, 0, 0.3284], ["Mo", "2b", 0.5, 0, 0.4983], ["Cr", "2a", 0, 0, 0.6676], ["Cr", "2b", 0.5, 0, 0.8302]], "relaxed_in": "r²SCAN", "before_relaxation": {"source": "a calculated one from the Alexandria database", "space_group": "Amm2", "cell": {"a": 4.362, "b": 3.094, "c": 13.013}, "sites": [["W", "2a", 0, 0, 0], ["W", "2b", 0.5, 0, 0.1693], ["Mo", "2a", 0, 0, 0.3275], ["Mo", "2b", 0.5, 0, 0.4971], ["Cr", "2a", 0, 0, 0.6669], ["Cr", "2b", 0.5, 0, 0.8298]]}}, "values": {"formation_energy_eV_per_atom": 0.147, "energy_above_hull_meV_per_atom": 152, "cohesive_energy_eV_per_atom": 5.55, "band_gap_eV": 0.0, "states_at_fermi_level_per_eV_per_atom": 0.44, "unenhanced_sommerfeld_coefficient_mJ_per_K2_per_mol_of_atoms": 1.05, "density_g_per_cm3": 12.71, "volume_Å3_per_atom": 14.45, "magnetic_order": "antiferromagnetic", "kind_of_order_is_decided_in_this_method": true, "net_moment_μB_per_formula_unit": 0.0, "formation_energy_with_spin_orbit_eV_per_atom": 0.154, "band_gap_with_spin_orbit_eV": 0.0, "states_at_fermi_level_with_spin_orbit_per_eV_per_atom": 0.44, "dimensions_of_bonding": 3, "is_polar": true, "nearest_neighbours_Å": {"Mo–Cr": 2.59, "W–Cr": 2.59, "W–Mo": 2.66}, "neighbours": {"W1": "4 Cr (2 at 2.66 and 2 at 3.10 Å), 6 Mo (4 at 2.66 and 2 at 2.70 Å) and 4 W (2 at 3.07 and 2 at 3.09 Å)", "W2": "6 Cr (2 at 2.59 and 4 at 2.66 Å), 4 Mo (2 at 2.70 and 2 at 3.00 Å) and 4 W (2 at 3.07 and 2 at 3.09 Å)", "Mo1": "6 Cr (2 at 2.59 and 4 at 2.66 Å), 4 W (2 at 2.70 and 2 at 3.00 Å) and 4 Mo (2 at 3.07 and 2 at 3.10 Å)", "Mo2": "6 W (4 at 2.66 and 2 at 2.70 Å), 4 Cr (2 at 2.67 and 2 at 3.09 Å) and 4 Mo (2 at 3.07 and 2 at 3.10 Å)", "Cr1": "4 Mo (2 at 2.59 and 2 at 3.09 Å), 6 W at 2.66 Å and 4 Cr (2 at 3.03 and 2 at 3.07 Å)", "Cr2": "4 W (2 at 2.59 and 2 at 3.10 Å), 6 Mo (4 at 2.66 and 2 at 2.67 Å) and 4 Cr (2 at 3.03 and 2 at 3.07 Å)"}, "lowest_mixture_of_other_formulas": [{"formula": "WMo", "space_group": "Pm-3m", "share_of_atoms": 0.667, "formation_energy_eV_per_atom": -0.008, "structure_is_from": "OQMD"}, {"formula": "Cr", "share_of_atoms": 0.333}], "energy_above_that_mixture_meV_per_atom": 152}, "notes_on_the_results": {"notes": ["DFT often gives a metal weak moments that the real one lacks, so this one's may not be real."]}, "run_times": {"relaxation_and_ground_state": ["The learned potential PET-OMat, first guess at the structure, which DFT may not use (6 atoms): 11 s on 4 vCPUs (AMD EPYC).", "r²SCAN single point, 9 runs (6 atoms): from 14 s (560 k-points, light settings) to 45 s (560 k-points, spin-polarised, light settings) on 4 vCPUs (Intel Xeon), summing to 3.9 min.", "r²SCAN single point, 11 runs (spin-polarised): from 14 s (12 atoms, 528 k-points) to 1.7 min (12 atoms, 378 k-points, light settings) on 16 vCPUs, summing to 7.7 min.", "r²SCAN relaxation, 2 runs (6 atoms, 450 k-points, 6 steps): 27 to 39 s each on 4 vCPUs (Intel Xeon).", "r²SCAN relaxation, 5 runs: from 16 s (6 atoms, 1,120 k-points, 5 steps) to 68 s (12 atoms, 528 k-points, spin-polarised, 6 steps) on 16 vCPUs, summing to 4.1 min.", "r²SCAN single point, 3 runs (6 atoms, spin-polarised, light settings): from 86 s to 5.0 min (both of those: 450 k-points) on 4 vCPUs (Intel Xeon), summing to 8.7 min.", "r²SCAN single point, 2 runs (12 atoms, 240 k-points, spin-polarised, light settings): 4.4 to 6.3 min each on 16 vCPUs (Intel Xeon).", "r²SCAN single point with band energies (12 atoms, 560 k-points, bands at 252 k-points, spin-polarised): 93 s on 16 vCPUs (Intel Xeon).", "r²SCAN single point with density of states (12 atoms, 120 k-points, 960-point k-mesh for the density of states, spin-polarised): 56 s on 16 vCPUs (Intel Xeon).", "r²SCAN+SOC single point with density of states (12 atoms, 120 k-points, 960-point k-mesh for the density of states): 39 s on 16 vCPUs (AMD EPYC).", "Together these used 7.7 vCPU-hours."]}}